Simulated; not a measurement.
{"formula": "MgHfMoO6", "space_group": "P4_2nm", "property": "spin–orbit splittings at the band edges", "method": {"name": "r²SCAN with spin–orbit coupling", "program": "dft", "known_error": "In our tests on 11 semiconductors with no atom heavier than tellurium, r²SCAN's split-off energies were typically 5% under the measured ones (in Carrier and Wei, arXiv:cond-mat/0403409), while its gaps are usually too narrow, and its spin splittings have had only one test against measurement (Sakano et al., arXiv:1205.3005)."}, "notes": ["The bands, and so the gap, were made self-consistent with spin–orbit coupling, with no atom moved.", "Coordinates of k are in the reciprocal axes of the conventional cell.", "The remaining notes are on the crystal's structure and ground state.", "The gap in r²SCAN is typically 20 to 30% too narrow, by our tests."], "structure": {"cell": {"a": 4.736, "c": 9.207}, "sites": [["Mg", "2a", 0, 0, 0], ["Hf", "2a", 0, 0, 0.3319], ["Mo", "2a", 0, 0, 0.6672], ["O", "4c", 0.1904, 0.1904, 0.5139], ["O", "4c", 0.1921, 0.1921, 0.8217], ["O", "4c", 0.2119, 0.2119, 0.1702]], "relaxed_in": "r²SCAN", "starting_structure": "a calculated one from the Alexandria database"}, "values": {"r²SCAN_gap_without_the_coupling_eV": 2.15, "r²SCAN_gap_with_the_coupling_eV": 2.14, "valence_top_at": "Γ", "conduction_bottom_at": "near k = (0.21, 0, 0)", "valence_spin_splitting_meV": 0, "valence_spin_splitting_coefficient_α_eV_Å": "under 0.05", "conduction_spin_splitting_meV": 10}, "ground_state": {"method": "r²SCAN", "program": "dft", "energy_above_hull_meV_per_atom": 98, "magnetic_order": "none"}, "notes_on_the_results": {"notes": ["Without the coupling, the conduction edge at Γ has three levels within 258 meV. With it, the second pair of levels there lies 85 meV higher than the first, and the third 263 meV higher. The closest fit to one threefold level has a split-off energy of 38 meV. That doesn't count as a value, since unrelated levels can fit so small an energy by chance.", "Without the coupling, the valence edge isn't a threefold level that lies clear of the other bands, so it gets no split-off energy.", "Spins at the valence edge: the band's two branches lie within 1 meV of each other. Near Γ they have no splitting that is linear in k, or one with a coefficient under 0.05 eV Å.", "Spins at the conduction edge: the band's two branches lie 9.9 meV apart. The edge is a valley away from the k-points at which time reversal makes them meet, so it has no linear coefficient."]}, "run_times": {"this_property": ["r²SCAN+SOC single point with band energies (18 atoms, 75 k-points, with a search for the band edges over many further k-points): 45 s on 16 vCPUs (AMD EPYC)."]}}